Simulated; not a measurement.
{"formula": "ScInS3", "space_group": "Cmc2_1", "property": "point defect", "of": {"defect": "In on Sc's site"}, "method": {"name": "r²SCAN+rVV10 supercell at one k-point, searched from several starting structures in PBEsol, corrected for its size, and set against HSE06's band edges", "program": "VASP 6.6.1, with our DFT code for the band edges and the permittivity, and pydefect 0.10.1 for the correction"}, "notes": ["Charges from +2 to −2 were calculated, in a supercell of 50 atoms whose images lie 10.0 Å apart. There, at one mean-value k-point, away from Γ, VASP relaxed 17 defect structures with PBEsol, and then, with r²SCAN+rVV10, the best at each charge that the defect held. A relaxation stops, often at its first step in the second functional, once it is predicted to gain under 4 meV more in the first or 8 meV in the second, and that gain is counted. One that runs out of steps may have up to 50 meV left. The size correction (after Kumagai and Oba) uses a static permittivity of 7.9 to 15.0 by axis.", "The remaining notes are on the crystal's structure and ground state.", "The gap in r²SCAN+rVV10 is typically 20 to 30% too narrow, by our tests."], "caution": "Some of these results are doubtful; see the notes after them.", "structure": {"cell": {"a": 3.87, "b": 19.009, "c": 6.332}, "sites": [["Sc", "4a", 0, 0.1698, 0], ["In", "4a", 0, 0.3897, 0.0615], ["S", "4a", 0, 0.0602, 0.7466], ["S", "4a", 0, 0.2738, 0.2669], ["S", "4a", 0, 0.3924, 0.682]], "relaxed_in": "r²SCAN+rVV10", "starting_structure": "a calculated one from the Alexandria database"}, "values": {"host_band_gap_eV": 2.67, "stable_charges": [0], "transition_levels": [], "formation_energy_with_fermi_level_at_valence_band_top_eV": {"+2": 0.52, "0": -0.08, "-1": 2.7, "-2": 5.78}, "formation_energy_with_fermi_level_in_mid_gap_eV": -0.08, "growth_for_these_energies": {"favours_the_defect": "most", "chemical_potentials_from_elements_at_0_K_eV": {"In": -0.38, "Sc": -3.98}, "in_equilibrium_with": ["the phases into which the crystal would decompose, in its place", "solid In₂S₃ from the Materials Project", "solid Sc₂S₃ from the Materials Project"]}}, "ground_state": {"method": "r²SCAN+rVV10", "program": "our DFT code", "energy_above_hull_meV_per_atom": 52, "magnetic_order": "none"}, "notes_on_the_results": {"notes": ["Aligned by the mean electrostatic potential, HSE06's valence-band top lies 0.35 eV below r²SCAN+rVV10's, and its conduction-band bottom 0.33 eV above r²SCAN+rVV10's, whose gap is 2.00 eV with the supercell's settings. Unless it is said below, a deep level stays put while those edges move, so its depth changes by that edge's shift.", "The defect is neutral at every Fermi level, with no level in the gap. No positive state was found to be stable in the gap (though the crossing (+2/0) lies only 0.30 eV inside the valence band). No negative state was found to be stable in the gap (though the crossing (0/−1) lies only 0.11 eV inside the conduction band).", "At a charge of 0, it has 6 S at 2.57 to 2.72 Å, where Sc had 6 S at 2.54 to 2.66 Å.", "At a charge of +2 it or the atoms near it can rearrange, but the best such structure that was found misses being stable by 0.61 eV where it comes nearest: it has 6 S at 2.50 to 2.71 Å, where Sc had 6 S at 2.54 to 2.66 Å, and lies 0.4 Å off the site, and one S atom has moved 1.0 Å off its site, and two S have formed a bond of 2.14 Å.", "These energies put the crystal 52 meV per atom above its competing phases of other formulas, so it is taken as level with them, which narrows the chemical potentials' range or fixes them.", "No growth is in equilibrium with so unstable a crystal. Its own atoms' chemical potentials are on average 0.05 eV higher than those that are used, and one element's may be many times that, which would shift the formation energies, but not the levels. When neutral it costs about nothing, so it mixes freely with the host.", "At a charge of −1 and −2, where it isn't stable, the last carriers may be the band's own, which only so small a cell holds near the defect. An electron that might trap itself beside it wasn't sought. Only the nearest neighbours are listed, so longer bonds may be left out. HSE06 often makes so wide a gap too narrow, by a few tenths of an eV or, in the widest, by over 2 eV, so levels may lie further from one edge or both than is given, and one just inside the true gap may be missed. The edges' error also passes into the formation energies of charged states, and of those with a shallow or localised carrier."], "on_the_method": {"known_error": "This sort of defect wasn't checked systematically, but donors' levels deeper than 0.1 eV were 0.4 eV from measured ones on average, and anion vacancies' 0.6 eV; formation energies were 0.5 eV off for Schottky and Frenkel pairs, nearly all in halides, and a like calculation of neutral oxygen vacancies was 0.8 eV off."}}, "run_times": {"this_property": ["Our DFT code, r²SCAN single point, 2 runs (10 atoms): 6 s (36 k-points) and 12 s (200 k-points) on 4 vCPUs (AMD EPYC).", "Our DFT code, r²SCAN single point with band energies, 2 runs (10 atoms, 36 k-points): 6 s (bands at 14 k-points) and 23 s (bands at 62 k-points) on 4 vCPUs (AMD EPYC).", "Our DFT code, HSE06 single point with band energies (10 atoms, 36 k-points, bands at 1 k-point): 43 s on 16 vCPUs (AMD EPYC).", "Our DFT code, r²SCAN single point with band energies (10 atoms, 135 k-points, bands at 4 k-points): 14 s on 4 vCPUs (AMD EPYC).", "Our DFT code, r²SCAN DFPT Γ-point phonons, permittivity and Born charges with their ground state (10 atoms, 60 k-points, further k-points of its own for the field's response): 54 s on 16 vCPUs (AMD EPYC).", "pydefect, finite-size charge corrections, 18 runs: 2 to 5 s each on 4 vCPUs (AMD EPYC), summing to 49 s.", "Its runs, timed or not, include those on the perfect crystal, and any on an element, but not those behind its hull of competing phases."]}}